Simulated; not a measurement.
{"formula": "Hf3Pt3Sb4", "space_group": "I-43d", "property": "Mössbauer parameters", "of": {"nucleus": "121Sb"}, "method": {"name": "r²SCAN", "program": "dft", "known_error": "In our tests its isomer shifts missed 16 measured ones by 0.5 mm/s on average, and its quadrupole couplings missed 83 measured ones of various elements, three of them Sb's, by 10% in the median."}, "notes": ["The parameters are for atoms at rest. Velocities are for the γ ray of 37.13 keV. The coupling is eQVzz, for the ground level's tabulated quadrupole moment Q of −543 mb (Stone, IAEA, INDC(NDS)-0833, 2021).", "The isomer shift is against InSb, from the density at the nucleus by a straight line that is fitted to the measured shifts of 16 sites. In our tests that line put InSb itself at +0.47 mm/s, and not at zero. How well it ranks similar crystals hasn't been tested.", "Spin–orbit coupling is left out, which can move the gradients at and beside Hf, Pt and Sb. In our tests it moved some heavy elements' by next to nothing, and Bi's in Bi₂Se₃ by over half."], "caution": "The crystal's structure or ground state is in some doubt; see the notes after the results.", "values": {"sites": {"Sb": {"isomer_shift_mm_per_s": 1.31, "quadrupole_coupling_mm_per_s": 7.0, "Vzz_1e21_V_per_m2": -16.0, "asymmetry": 0, "Vzz_axis": "along ⟨111⟩"}}}, "structure": {"cell": {"a": 9.402}, "sites": [["Hf", "12a", 0.375, 0, 0.25], ["Pt", "12b", 0.875, 0, 0.25], ["Sb", "16c", 0.0915, 0.0915, 0.0915]], "relaxed_in": "r²SCAN", "starting_structure": "a calculated one from the Open Quantum Materials Database"}, "ground_state": {"method": "r²SCAN", "program": "dft", "energy_above_hull_meV_per_atom": 100, "magnetic_order": "none"}, "notes_on_the_results": {"notes": ["By Löwdin's projections, Sb's valence shell holds 1.58 s and 3.63 p electrons, of which the p orbital along the axis of Vzz holds 1.32 electrons, and the two across it 1.15 each on average. These counts move charge from anions to cations, so they compare only between sites with like neighbours, and to about 0.03 electron. In our tests an imbalance of under 0.2 electron followed the gradient poorly. In a few test crystals an s electron was worth about −19 mm/s of shift, and a p electron +1.", "The remaining notes are on the crystal's structure and ground state.", "Without spin–orbit coupling, a narrow gap in r²SCAN of a compound of Sb, Te, Hg or Tl can be too wide as well as too narrow."]}, "run_times": {"this_property": ["r²SCAN single point with electric field gradients (20 atoms, 5×5×5 k-mesh): 48 s on 4 vCPUs (Intel Xeon).", "r²SCAN single point (20 atoms, 5×5×5 k-mesh): 1.8 min on 4 vCPUs (Intel Xeon).", "Together these used 11 vCPU-minutes."]}}